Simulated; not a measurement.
{"formula": "LaAu2InGe", "space_group": "P4/nmm", "property": "relaxed structure and formation energy", "method": {"name": "r²SCAN", "program": "our DFT code", "known_error": "On alloys and other crystals with few anions or none in our tests, it missed measured formation enthalpies by 0.05 eV per atom and volumes by 1.5% on average. Its competing phases and elements may have used any of our builds. Put on one zero, their energies agreed within 0.13 meV per atom in nine of ten, but about one magnetic run in fifty ended in another state."}, "notes": ["A learned potential took the relaxation's first steps, and DFT finished it. No distortion of lower symmetry was looked for, except any that an order of spins or orbitals brings, so the crystal may be unstable against one.", "The values with spin–orbit coupling rest on a further run, with no atom moved. All the others leave it out. In our tests on six compounds, our DFT code and VASP differed by 0.01 eV per atom on average in the coupling's effect on the formation energy.", "The hull is built from a list of measured and predicted phases of these elements, in the same method. Most of those were relaxed by a learned potential and then loosely by DFT, which in a few left the potential's cell as it was.", "In our tests the cohesive energies of 22 transition metals missed by 0.4 eV per atom on average, and a compound carries its elements' errors in proportion.", "The states at the Fermi level are averaged over about 0.1 eV.", "A label such as Au1 counts that element's sites, in the structure's order.", "The formation energy is relative to double hcp La, fcc Au, tetragonal In and diamond Ge.", "Our list of phases has no other structure of this formula, so none was compared."], "structure": {"origin_choice": 2, "cell": {"a": 4.467, "c": 11.194}, "sites": [["La", "2c", 0.25, 0.25, 0.2265], ["Au", "2a", 0.75, 0.25, 0], ["Au", "2c", 0.25, 0.25, 0.6499], ["In", "2b", 0.75, 0.25, 0.5], ["Ge", "2c", 0.25, 0.25, 0.8721]], "relaxed_in": "r²SCAN", "before_relaxation": {"source": "a guess, made by putting other elements into another crystal's structure, and relaxing or resizing it with learned potentials", "space_group": "P4/nmm", "origin_choice": 2, "cell": {"a": 4.43, "c": 11.253}, "sites": [["La", "2c", 0.25, 0.25, 0.2298], ["Au", "2a", 0.75, 0.25, 0], ["Au", "2c", 0.25, 0.25, 0.6509], ["In", "2b", 0.75, 0.25, 0.5], ["Ge", "2c", 0.25, 0.25, 0.873]]}}, "values": {"formation_energy_eV_per_atom": -0.721, "energy_above_hull_meV_per_atom": 0, "cohesive_energy_eV_per_atom": 4.13, "band_gap_eV": 0.0, "states_at_fermi_level_per_eV_per_atom": 0.34, "unenhanced_sommerfeld_coefficient_mJ_per_K2_per_mol_of_atoms": 0.8, "density_g_per_cm3": 10.71, "volume_Å3_per_atom": 22.34, "magnetic_order": "none", "formation_energy_with_spin_orbit_eV_per_atom": -0.742, "band_gap_with_spin_orbit_eV": 0.0, "states_at_fermi_level_with_spin_orbit_per_eV_per_atom": 0.34, "dimensions_of_bonding": 3, "is_polar": false, "nearest_neighbours_Å": {"Au–Ge": 2.49, "Au–In": 2.79, "La–Ge": 3.35}, "neighbours": {"La": "4 Ge at 3.35 Å, 8 Au (4 at 3.38 and 4 at 3.45 Å) and 4 In at 3.79 Å [1 more Ge at 3.97 Å]", "Au1": "4 Ge at 2.65 Å, 4 Au at 3.16 Å and 4 La at 3.38 Å", "Au2": "1 Ge at 2.49 Å, 4 In at 2.79 Å and 4 La at 3.45 Å", "In": "4 Au at 2.79 Å, 4 In at 3.16 Å and 4 La at 3.79 Å [distorted cuboctahedron]", "Ge": "5 Au (1 at 2.49 and 4 at 2.65 Å) and 4 La at 3.35 Å [1 more La at 3.97 Å]"}, "lowest_mixture_of_other_formulas": [{"formula": "LaAuGe", "space_group": "P6_3mc", "share_of_atoms": 0.333, "formation_energy_eV_per_atom": -0.977, "structure_is_from": "the Materials Project"}, {"formula": "AuIn2", "space_group": "Fm-3m", "share_of_atoms": 0.267, "formation_energy_eV_per_atom": -0.312, "structure_is_from": "the Materials Project"}, {"formula": "La3Au4Ge4", "space_group": "C2/m", "share_of_atoms": 0.244, "formation_energy_eV_per_atom": -0.829, "structure_is_from": "Alexandria"}, {"formula": "LaAu5In", "space_group": "P4/nmm", "share_of_atoms": 0.156, "formation_energy_eV_per_atom": -0.573, "structure_is_by_analogy": true}], "energy_above_that_mixture_meV_per_atom": -20}, "notes_on_the_results": {"notes": ["The relaxed crystal is itself among the listed phases, one built by analogy with a form of LaAu₂AlGe.", "No lower state came from starting with parallel or opposed spins."]}, "run_times": {"relaxation_and_ground_state": ["The learned potential PET-MAD, first guess at the structure, which DFT may not use (10 atoms): 11 s on 4 vCPUs (AMD EPYC).", "Our DFT code, r²SCAN single point, 9 runs: from 10 s (10 atoms, 50 k-points, spin-polarised) to 32 s (20 atoms, 72 k-points, spin-polarised, light settings) on 4 vCPUs (AMD EPYC), summing to 2.7 min.", "Our DFT code, r²SCAN single point, 2 runs (20 atoms, 72 k-points, spin-polarised, light settings): 16 to 25 s each on 16 vCPUs (AMD EPYC).", "Our DFT code, r²SCAN relaxation, 2 runs (10 atoms): 11 s (196 k-points, 5 steps) and 14 s (384 k-points, 4 steps) on 16 vCPUs (AMD EPYC).", "Our DFT code, r²SCAN single point with band energies (10 atoms, 196 k-points, bands at 121 k-points): 12 s on 16 vCPUs (AMD EPYC).", "Our DFT code, r²SCAN single point with density of states (10 atoms, 147 k-points, 1,176-point k-mesh for the density of states): 11 s on 16 vCPUs (AMD EPYC).", "Our DFT code, r²SCAN+SOC single point with density of states (10 atoms, 147 k-points, 1,176-point k-mesh for the density of states): 36 s on 16 vCPUs (AMD EPYC).", "Together these used 45 vCPU-minutes."]}}